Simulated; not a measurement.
{"formula": "Mg2CrBr6", "space_group": "C2/m", "property": "refractive index and optical absorption", "method": {"name": "r²SCAN+U+rVV10 by independent particles, moved to HSE06's gap, without excitons, local fields, phonons or spin–orbit coupling", "program": "dft", "known_error": "We have no test on magnets, and in our tests on 54 other crystals with direct gaps over 1.2 eV, it missed the refractive index measured below the gap by 3% on average."}, "notes": ["The onsets share the error of HSE06's gap. In our tests on 44 magnetic insulators of 3d metals, HSE06 missed the measured gap, mostly an edge of absorption, by 0.7 eV on average, and was usually too wide.", "The remaining notes are on the crystal's structure and ground state.", "In our tests on five chlorides and bromides, the gap in r²SCAN with a U was up to 1.5 eV too narrow.", "r²SCAN+U+rVV10 can choose the wrong magnetic order, or give one to a crystal that really has none."], "caution": "Some of these results are doubtful; see the notes after them.", "structure": {"cell": {"a": 16.412, "b": 3.879, "c": 7.726, "beta": 104.05}, "sites": [["Mg", "4i", 0.3369, 0, 0.6608], ["Cr", "2a", 0, 0, 0], ["Br", "4i", 0.1606, 0, 0.0918], ["Br", "4i", 0.17, 0, 0.5808], ["Br", "4i", 0.5001, 0, 0.7532]], "relaxed_in": "r²SCAN+U+rVV10 (U = 1 eV on Cr)", "starting_structure": "a calculated one from the Alexandria database"}, "values": {"refractive_index_at_long_wavelengths": 1.84, "electronic_permittivity": 3.39, "refractive_index_at_589_nm": 1.88, "refractive_index_at_589_nm_by_polarisation": {"at 24° from c": 1.84, "along b": 1.89, "at 38° from a": 1.9}, "birefringence_at_long_wavelengths": 0.05, "birefringence_at_589_nm": 0.055, "abbe_number": null, "onset_of_direct_absorption_at_1_per_μm_eV": 3.73, "onset_above_band_gap_eV": 1.25, "onset_of_direct_absorption_at_10_per_μm_eV": 5.72, "direct_absorption_at_589_nm_per_μm": 0, "efficiency_of_an_ideal_solar_cell_0.5_μm_thick_by_direct_absorption_percent": 0.4}, "ground_state": {"method": "r²SCAN+U+rVV10", "program": "dft", "energy_above_hull_meV_per_atom": 14, "magnetic_order": "antiferromagnetic", "kind_of_order_is_decided_in_this_method": false}, "notes_on_the_results": {"notes": ["Every transition is moved up by 1.46 eV, which makes the least direct gap 2.49 eV, as in HSE06. That is also its band gap.", "The transition across r²SCAN+U+rVV10's least direct gap is forbidden or nearly so: its Kane energy 2|p|²/m is under 0.01 eV. No transition at that point up to 3.0 eV higher has a mean Kane energy of 1 eV.", "Direct absorption that is under 1 per μm, but can still matter in a thick piece, begins at the least direct gap of 2.49 eV.", "Some polarisation reaches 1 per μm at 3.72 eV, but from 4.13 to 4.42 eV none does, and only at 4.77 eV do they all. The first polarisation lies along b and the last along a, 90° apart. In between, the strongest absorption falls back to 0.00 per μm, at 4.24 eV.", "Up to 9 eV, the mean ε₂, smoothed by 0.1 eV, has peaks of 0.37 at 3.9 eV and 0.77 at 6.2 eV.", "The mean index rises by 0.0257 from 656 to 486 nm, for an Abbe number of 34.0, which doesn't count, since the crystal absorbs at or near those wavelengths.", "Sunlight (AM1.5G) offers 6.4 mA/cm² above the band gap of 2.49 eV, of which a film 500 nm thick on a mirror, with no reflection at its front, absorbs 0.2. With only the radiative loss of a perfect absorber with that gap, a film's efficiency would be 0.4%. That is as uncertain as the absorption near the edge.", "The shift exceeds the gap that it corrects, so the strength of the absorption near the edge is uncertain. Where that absorption is strong, the index is uncertain too, even at long wavelengths. In a magnet one shift for all transitions is crude, and those within an ion's own shell, which colour many such crystals, are missing. Local fields would lower the index and the absorption most for light polarised perpendicular to its layers. In our tests on four layered semiconductors, that index less the one within the layers was 0.2 to 0.6 too high, so a large birefringence may be half the real one, and a small one many times too small or of the wrong sign.", "A weaker band lies below the main absorption, and the onset at 1 per μm may be either's.", "The remaining notes are on the crystal's structure and ground state.", "The magnetic order is undecided, since the lowest states are too close to rank with confidence.", "The gap depends on the order: in r²SCAN+U+rVV10 and on the same k-points, another state, with a net moment of 4.0 μB per formula unit, has a gap that is 0.12 eV narrower."]}, "run_times": {"this_property": ["HSE06 single point with band energies (18 atoms, 24 k-points, bands at 5 k-points, spin-polarised): 91 s on 32 vCPUs (Intel Xeon).", "r²SCAN+U+rVV10 single point with independent-particle optics (18 atoms, 80 k-points, 40-point k-mesh for the optics, 172 bands, k·p interpolation between the k-points, spin-polarised): 2.0 min on 16 vCPUs (Intel Xeon).", "r²SCAN+U+rVV10 single point with independent-particle optics (18 atoms, 80 k-points, 1 k-point for the optics, 38 empty bands, spin-polarised): 51 s on 16 vCPUs (Intel Xeon).", "Together these used 95 vCPU-minutes."]}}